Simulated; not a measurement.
{"formula": "SrCa2Cu9", "space_group": "R-3m", "property": "relaxed structure and formation energy", "method": {"name": "r²SCAN", "program": "dft", "known_error": "On alloys and other crystals with few anions or none in our tests, it missed measured formation enthalpies by 0.05 eV per atom and volumes by 1.5% on average. Its competing phases and elements may have used any of our builds. Put on one zero, their energies agreed within 0.13 meV per atom in nine of ten, but about one magnetic run in fifty ended in another state."}, "notes": ["A learned potential took the relaxation's first steps, and DFT finished it. No distortion of lower symmetry was looked for, except any that an order of spins or orbitals brings, so the crystal may be unstable against one.", "The hull is built from a list of measured and predicted phases of these elements, in the same method. Most of those were relaxed by a learned potential and then loosely by DFT, which in a few left the potential's cell as it was.", "In our tests the cohesive energies of 22 transition metals missed by 0.4 eV per atom on average, and a compound carries its elements' errors in proportion.", "The states at the Fermi level are averaged over about 0.1 eV.", "A label such as Cu1 counts that element's sites, in the structure's order.", "The formation energy is relative to fcc Sr (ferromagnetic in r²SCAN, unlike the real metal; the moments lower that metal by about 8 meV per Sr atom), fcc Ca and fcc Cu.", "Our list of phases has no other structure of this formula, so none was compared."], "values": {"formation_energy_eV_per_atom": -0.067, "energy_above_hull_meV_per_atom": 41, "cohesive_energy_eV_per_atom": 3.48, "band_gap_eV": 0.0, "states_at_fermi_level_per_eV_per_atom": 0.41, "unenhanced_sommerfeld_coefficient_mJ_per_K2_per_mol_of_atoms": 0.97, "density_g_per_cm3": 6.27, "volume_Å3_per_atom": 16.32, "magnetic_order": "none", "dimensions_of_bonding": 3, "is_polar": false, "nearest_neighbours_Å": {"Cu–Cu": 2.5, "Sr–Cu": 3.02, "Ca–Cu": 3.03}, "neighbours": {"Sr": "18 Cu (6 at 3.02 and 12 at 3.30 Å) and 2 Ca at 3.55 Å", "Ca": "12 Cu (6 at 3.03, 3 at 3.08 and 3 at 3.11 Å), 3 Ca at 3.24 Å and 1 Sr at 3.55 Å", "Cu1": "6 Cu at 2.59 Å and 6 Ca at 3.08 Å [icosahedron]", "Cu2": "9 Cu (3 at 2.50, 3 at 2.55 and 3 at 3.02 Å) and 3 Sr at 3.02 Å", "Cu3": "7 Cu at 2.50 to 2.66 Å, 3 Ca (2 at 3.03 and 1 at 3.11 Å) and 2 Sr at 3.30 Å [icosahedron]"}, "lowest_mixture_of_other_formulas": [{"formula": "CaCu5", "space_group": "P6/mmm", "share_of_atoms": 0.75, "formation_energy_eV_per_atom": -0.115, "structure_is_from": "the Materials Project"}, {"formula": "SrCu", "space_group": "P6_3/mmc", "share_of_atoms": 0.167, "formation_energy_eV_per_atom": -0.076, "structure_is_from": "the Materials Project"}, {"formula": "CaCu", "space_group": "P2_1/m", "share_of_atoms": 0.083, "formation_energy_eV_per_atom": -0.108, "structure_is_from": "the Materials Project"}], "energy_above_that_mixture_meV_per_atom": 41}, "structure": {"cell": {"a": 5.23, "c": 24.812}, "sites": [["Sr", "3a", 0, 0, 0], ["Ca", "6c", 0, 0, 0.143], ["Cu", "3b", 0, 0, 0.5], ["Cu", "6c", 0, 0, 0.3314], ["Cu", "18h", 0.1641, 0.8359, 0.4147]], "relaxed_in": "r²SCAN", "before_relaxation": {"source": "a calculated one from the Alexandria database", "space_group": "R-3m", "cell": {"a": 5.298, "c": 25.048}, "sites": [["Sr", "3a", 0, 0, 0], ["Ca", "6c", 0, 0, 0.1428], ["Cu", "3b", 0, 0, 0.5], ["Cu", "6c", 0, 0, 0.3318], ["Cu", "18h", 0.1649, 0.8351, 0.415]]}}, "notes_on_the_results": {"notes": ["The relaxed crystal is itself among the listed phases, one from Alexandria.", "No lower state came from starting with parallel spins."]}, "run_times": {"relaxation_and_ground_state": ["The learned potential PET-MAD, first guess at the structure, which DFT may not use (12 atoms): 14 s on 4 vCPUs (AMD EPYC).", "r²SCAN single point, 5 runs (12 atoms): from 15 s (196 k-points, light settings) to 30 s (500 k-points) on 4 vCPUs (Intel Xeon), summing to 1.8 min.", "r²SCAN relaxation, 2 runs (12 atoms, 5 steps): 15 s (196 k-points) and 20 s (500 k-points) on 16 vCPUs (Intel Xeon).", "r²SCAN single point with band energies (12 atoms, 256 k-points, bands at 150 k-points): 20 s on 16 vCPUs (Intel Xeon).", "Together these used 23 vCPU-minutes."]}}